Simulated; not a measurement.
{"material": "amorphous SiO₂/largely crystalline HfO₂ with an oxide layer of 75% Sn and 25% C", "family": "dipole layers between amorphous silica and largely crystalline hafnia", "design": {"dopant": "C", "codopant": "Sn", "share": 75}, "added_cations_1e14_per_cm2": {"C": 1.81, "Sn": 5.44}, "method": "Learned potentials made this structure. NEP89 quenched the two films, and PET-MAD relaxed them, and then, with every mass set to 25 u, melted the middle of the stack at 5000 K, held it at 3200 K for 4.5 ps, cooled it to 1400 K in 9 ps and then to 100 K, and relaxed it. r²SCAN at 500 eV (PAW, Γ point, dipole correction) then relaxed it for up to 12 steps, towards 0.12 eV/Å. Atoms tagged 0 stayed where the potentials put them, and those tagged 2 moved as one body. The undoped stacks' and crystalline oxides' values were calculated beforehand in the DFT code, with the same PAW files. A threshold shift is the vacuum step of a blank, which is the same stack with a layer of HfO₂, less this stack's. In trials with C alone, no chain of bonds joined the silica to the hafnia in 12 of 16 cells. The shift of such a cell is that of two separate faces with the oxide between them, and not of a bonded gate stack. About half of the carbon was free CO₂.", "check_against_measurements": "This method missed its check: for six elements, differences between mean shifts were 0.32 V off, where 0.25 was allowed and predicting no change gives 0.44. That supports a large change's direction, and not its size. The other quantities are unchecked. No measured shift was compared for C. No measured shift was compared for Sn.", "limits": "There is no silicon channel, gate metal or fixed charge, and the layer was put at the interface by hand. The potentials have no explicit long-range electrostatics. PET-MAD's energies favour large dipoles more than r²SCAN's do, so it probably exaggerates differences between layers. The slab's free faces can set its gap. The melt's height is fixed by an assumed volume for each oxide, which the added thickness mostly repeats.", "note": "This is one small glass. Its step scatters from glass to glass by 0.6 to 1.2 V, depending on the layer, so only the mean of many is a prediction. A state's shares are as the DFT code divides it among the atoms, and another division would give other shares.", "zero_of_the_shifts": "The blank only adds HfO₂ to HfO₂, which should shift nothing, yet its vacuum step lies 0.26 ± 0.05 V from that of the stack with no layer, for an unknown cause. So the zero of these shifts is unsure by about that much, and those from the blank were mostly more negative than the measured ones. This layer's mean shift is negative from the blank and positive from the stack with no layer, so the calculation doesn't show which way it moves a threshold.", "threshold_shift_of_all_cells_V": {"mean": -0.036, "standard_error": 0.083, "cells": 109, "mean_from_the_stack_with_no_layer": 0.243}, "r2SCAN": {"vacuum_step_hafnia_less_silica_eV": -2.364, "slab_gap_eV": 2.654, "highest_filled_state_shares": {"Si": 0.02, "O": 0.97, "Hf": 0.01, "Sn": 0.01, "C": 0.0}, "lowest_empty_state_shares": {"Si": 0.02, "O": 0.57, "Hf": 0.03, "Sn": 0.37, "C": 0.01}, "threshold_shift_V": 0.67, "largest_force_left_eV_per_angstrom": 0.115, "dopants": {"C": {"effective_coordination_number": 2.87, "oxygen_bond_angstrom": 1.279, "share_of_its_oxygens_on_Si": 0.0, "share_of_its_oxygens_on_Hf": 0.5}, "Sn": {"effective_coordination_number": 4.7, "oxygen_bond_angstrom": 2.015, "share_of_its_oxygens_on_Si": 0.32, "share_of_its_oxygens_on_Hf": 0.52}}, "Si_O_Si_bridges": 43, "oxygens_on_one_Si": 10, "O_O_bonds": 0}, "structure_from_the_learned_potentials": {"cell_angstrom": [10.5, 10.5, 30.0], "elements": "Si O O O O O Si O O O O O Si Si O Si O O O Si O O O Si O Si Si Si O O Si Si O Si Si Si O O O Si Si O Si O O Si O O O O O Si O Si O O O O Si O Si O Si O O O O O O O O O O O O O O O Hf Hf O O O O O Hf Hf Hf Hf O O O O O O O Hf O Hf Hf O Hf O Hf Hf O O O O O Hf O O O O O O Hf O O O Hf O O Hf Hf O Hf O O Hf O Hf Hf O Hf O O O O O O Hf Hf O O Sn Sn O O O O Sn C O O Sn Sn O O Sn O O O O O O C", "tags": "110111110011111110000100100001110110001000001000001010101010001011100111111222121221212111212211212222212221112112122112121111122212212211122211111111111111111111111111", "positions_angstrom": [[9.958, 1.264, 11.911], [2.123, 3.139, 14.479], [5.498, 1.942, 8.025], [4.613, 8.528, 12.104], [8.401, 1.566, 12.17], [3.482, 8.444, 9.79], [2.68, 7.033, 9.61], [10.468, 4.342, 16.724], [8.62, 5.064, 6.926], [3.021, 6.167, 8.232], [3.596, 1.684, 12.745], [7.663, 4.033, 11.598], [4.787, 8.994, 10.583], [7.361, 2.751, 12.537], [3.914, 7.152, 18.88], [8.492, 6.551, 13.817], [5.641, 5.768, 11.388], [2.45, 4.68, 6.023], [6.457, 4.384, 8.254], [3.416, 8.642, 6.487], [3.221, 0.674, 7.665], [7.877, 5.839, 9.66], [1.993, 8.897, 7.282], [6.089, 3.212, 7.203], [10.323, 9.68, 15.719], [8.752, 9.887, 7.548], [2.376, 6.126, 6.717], [6.188, 8.374, 8.038], [5.011, 3.895, 6.2], [3.814, 2.074, 10.149], [4.156, 5.766, 12.085], [4.599, 1.502, 11.453], [9.232, 0.253, 6.248], [7.28, 5.552, 11.176], [0.928, 2.026, 14.342], [0.744, 7.982, 7.809], [3.233, 3.182, 8.018], [9.786, 8.64, 7.72], [1.128, 7.509, 9.339], [7.53, 5.58, 8.041], [8.826, 3.444, 6.827], [0.48, 1.343, 7.866], [0.002, 1.269, 6.306], [3.533, 9.895, 5.456], [3.057, 6.156, 10.921], [3.462, 3.5, 6.419], [7.404, 2.807, 6.355], [4.726, 8.61, 7.42], [8.807, 0.345, 8.867], [3.287, 2.171, 5.512], [4.07, 9.374, 14.51], [3.953, 1.818, 8.567], [1.663, 0.561, 14.547], [2.821, 0.724, 6.059], [3.777, 4.269, 12.586], [9.991, 2.781, 5.899], [5.922, 2.224, 11.996], [9.069, 2.975, 8.369], [3.616, 8.292, 13.378], [6.768, 6.92, 7.619], [9.789, 1.638, 8.926], [0.836, 6.633, 6.879], [3.556, 3.07, 13.625], [7.237, 9.408, 7.374], [4.972, 0.075, 10.8], [10.355, 1.733, 10.412], [0.395, 2.206, 12.844], [3.229, 7.18, 5.806], [1.272, 0.677, 5.545], [8.02, 6.502, 12.25], [7.484, 3.03, 14.134], [6.054, 8.527, 9.66], [1.39, 7.145, 18.86], [6.36, 5.38, 20.597], [9.019, 1.764, 20.819], [10.135, 5.366, 24.495], [2.078, 5.372, 24.534], [7.646, 3.624, 22.726], [2.61, 1.706, 19.132], [0.93, 0.117, 24.114], [1.052, 3.118, 18.26], [10.172, 3.616, 22.537], [2.079, 8.866, 24.534], [6.497, 3.562, 18.847], [4.879, 5.378, 24.476], [10.464, 0.11, 20.354], [3.51, 8.871, 22.999], [10.37, 3.549, 20.471], [8.642, 3.729, 15.614], [3.828, 8.838, 20.856], [4.881, 1.878, 24.477], [1.094, 1.924, 20.559], [10.172, 7.118, 22.538], [4.921, 7.123, 22.517], [3.905, 0.12, 19.011], [6.37, 8.752, 20.576], [8.763, 5.374, 23.022], [7.746, 5.082, 16.966], [8.762, 1.874, 23.021], [0.93, 7.119, 24.116], [7.648, 7.126, 22.726], [6.171, 0.126, 24.109], [4.88, 8.876, 24.473], [2.559, 8.887, 19.091], [0.931, 3.618, 24.116], [2.392, 0.118, 22.716], [4.92, 3.621, 22.521], [3.769, 1.956, 20.821], [3.742, 3.666, 18.776], [3.813, 5.355, 20.824], [6.172, 3.625, 24.109], [9.217, 0.105, 18.638], [7.151, 10.325, 15.648], [7.32, 5.376, 24.539], [6.583, 7.03, 18.581], [2.394, 3.621, 22.719], [10.135, 8.874, 24.493], [5.212, 7.096, 20.399], [6.29, 1.871, 20.682], [2.082, 1.868, 24.534], [1.048, 8.877, 20.604], [6.172, 7.126, 24.106], [1.09, 5.144, 20.291], [9.054, 7.067, 19.005], [7.828, 5.295, 19.146], [7.834, 8.814, 19.15], [1.38, 0.135, 18.843], [3.511, 1.871, 23.002], [7.322, 1.877, 24.544], [7.644, 0.128, 22.727], [5.189, 3.607, 20.409], [7.32, 8.877, 24.54], [3.51, 5.373, 23.001], [5.28, 0.066, 20.431], [2.391, 7.121, 22.714], [8.762, 8.877, 23.02], [9.045, 8.966, 20.804], [2.691, 9.05, 17.082], [9.024, 3.624, 19.034], [4.919, 0.124, 22.52], [10.14, 1.868, 24.49], [10.17, 0.114, 22.535], [10.486, 7.08, 20.384], [7.723, 1.914, 19.141], [3.929, 6.665, 13.455], [4.618, 3.105, 14.858], [3.078, 10.436, 15.845], [6.382, 6.526, 16.502], [7.996, 8.845, 17.017], [6.714, 0.094, 18.916], [10.26, 10.226, 12.27], [5.892, 8.582, 16.327], [9.081, 0.411, 16.507], [6.973, 9.254, 16.295], [2.105, 4.739, 17.125], [8.123, 2.059, 17.034], [3.967, 3.647, 16.636], [0.315, 9.2, 13.843], [9.604, 7.699, 13.897], [4.758, 5.432, 16.739], [2.673, 5.575, 19.087], [3.254, 1.717, 16.936], [7.147, 6.843, 14.716], [10.144, 2.12, 15.355], [2.012, 8.449, 13.203], [9.1, 5.355, 20.908], [9.129, 5.159, 14.372], [0.972, 4.026, 17.347]]}, "structure_after_r2SCAN": {"cell_angstrom": [10.5, 10.5, 30.0], "elements": "Si O O O O O Si O O O O O Si Si O Si O O O Si O O O Si O Si Si Si O O Si Si O Si Si Si O O O Si Si O Si O O Si O O O O O Si O Si O O O O Si O Si O Si O O O O O O O O O O O O O O O Hf Hf O O O O O Hf Hf Hf Hf O O O O O O O Hf O Hf Hf O Hf O Hf Hf O O O O O Hf O O O O O O Hf O O O Hf O O Hf Hf O Hf O O Hf O Hf Hf O Hf O O O O O O Hf Hf O O Sn Sn O O O O Sn C O O Sn Sn O O Sn O O O O O O C", "tags": "110111110011111110000100100001110110001000001000001010101010001011100111111222121221212111212211212222212221112112122112121111122212212211122211111111111111111111111111", "positions_angstrom": [[10.042, 1.085, 11.821], [2.23, 2.917, 14.41], [5.498, 1.942, 8.025], [4.841, 8.167, 11.993], [8.474, 1.33, 12.087], [3.496, 8.406, 9.795], [2.676, 7.009, 9.6], [10.754, 4.119, 16.463], [8.62, 5.064, 6.926], [3.021, 6.167, 8.232], [3.645, 1.503, 12.697], [7.773, 3.82, 11.483], [4.845, 8.855, 10.559], [7.458, 2.546, 12.431], [4.225, 6.853, 18.568], [8.724, 6.292, 13.636], [5.694, 5.481, 11.295], [2.45, 4.68, 6.023], [6.457, 4.384, 8.254], [3.416, 8.642, 6.487], [3.221, 0.674, 7.665], [7.941, 5.76, 9.629], [1.993, 8.897, 7.282], [6.089, 3.212, 7.203], [10.433, 9.38, 15.399], [8.752, 9.887, 7.548], [2.376, 6.126, 6.717], [6.188, 8.374, 8.038], [5.011, 3.895, 6.2], [3.86, 1.954, 10.152], [4.204, 5.574, 11.964], [4.657, 1.36, 11.427], [9.232, 0.253, 6.248], [7.336, 5.339, 11.092], [1.096, 1.751, 14.243], [0.744, 7.982, 7.809], [3.233, 3.182, 8.018], [9.786, 8.64, 7.72], [1.131, 7.507, 9.346], [7.53, 5.58, 8.041], [8.826, 3.444, 6.827], [0.48, 1.343, 7.866], [0.002, 1.269, 6.306], [3.533, 9.895, 5.456], [3.096, 6.096, 10.873], [3.462, 3.5, 6.419], [7.404, 2.807, 6.355], [4.726, 8.61, 7.42], [8.807, 0.345, 8.867], [3.287, 2.171, 5.512], [4.35, 9.17, 14.297], [3.953, 1.818, 8.567], [1.847, 0.306, 14.406], [2.821, 0.724, 6.059], [3.686, 4.085, 12.37], [9.991, 2.781, 5.899], [5.982, 2.086, 11.948], [9.069, 2.975, 8.369], [3.831, 8.03, 13.26], [6.768, 6.92, 7.619], [9.789, 1.638, 8.926], [0.836, 6.633, 6.879], [3.595, 2.936, 13.468], [7.237, 9.408, 7.374], [4.986, -0.095, 10.893], [10.417, 1.71, 10.384], [0.477, 1.98, 12.796], [3.229, 7.18, 5.806], [1.272, 0.677, 5.545], [8.077, 6.286, 12.151], [7.619, 2.801, 14.029], [6.115, 8.466, 9.645], [1.703, 6.818, 18.543], [6.68, 5.065, 20.307], [9.369, 1.443, 20.51], [10.505, 5.032, 24.169], [2.448, 5.038, 24.208], [8.016, 3.29, 22.4], [2.932, 1.384, 18.808], [1.3, -0.218, 23.789], [1.34, 2.785, 17.906], [10.542, 3.282, 22.211], [2.449, 8.532, 24.208], [6.796, 3.25, 18.559], [5.249, 5.044, 24.15], [10.797, -0.2, 20.023], [3.88, 8.537, 22.674], [10.701, 3.221, 20.14], [8.861, 3.466, 15.435], [4.168, 8.522, 20.53], [5.251, 1.543, 24.152], [1.433, 1.611, 20.235], [10.542, 6.784, 22.212], [5.291, 6.789, 22.191], [4.219, -0.213, 18.661], [6.709, 8.444, 20.302], [9.133, 5.04, 22.696], [7.978, 4.808, 16.733], [9.132, 1.54, 22.696], [1.3, 6.785, 23.79], [8.018, 6.792, 22.4], [6.541, -0.208, 23.783], [5.25, 8.541, 24.148], [2.863, 8.569, 18.758], [1.301, 3.284, 23.79], [2.762, -0.216, 22.39], [5.29, 3.287, 22.195], [4.112, 1.604, 20.491], [4.031, 3.346, 18.49], [4.139, 5.044, 20.5], [6.542, 3.291, 23.783], [9.516, -0.191, 18.333], [7.297, 10.057, 15.401], [7.69, 5.042, 24.213], [6.886, 6.742, 18.334], [2.764, 3.287, 22.393], [10.505, 8.54, 24.168], [5.541, 6.796, 20.088], [6.617, 1.556, 20.394], [2.452, 1.533, 24.208], [1.383, 8.562, 20.268], [6.542, 6.792, 23.78], [1.424, 4.811, 19.946], [9.363, 6.751, 18.691], [8.142, 4.976, 18.869], [8.146, 8.504, 18.868], [1.689, -0.168, 18.513], [3.881, 1.536, 22.676], [7.692, 1.543, 24.218], [8.014, -0.207, 22.402], [5.505, 3.286, 20.099], [7.69, 8.543, 24.214], [3.88, 5.039, 22.676], [5.586, -0.251, 20.106], [2.761, 6.787, 22.389], [9.132, 8.542, 22.694], [9.398, 8.637, 20.485], [2.884, 8.713, 16.752], [9.329, 3.302, 18.72], [5.289, -0.21, 22.195], [10.51, 1.534, 24.164], [10.54, -0.22, 22.209], [10.805, 6.766, 20.049], [8.023, 1.6, 18.867], [4.066, 6.4, 13.401], [4.779, 3.068, 14.57], [3.311, 10.17, 15.612], [6.615, 6.283, 16.305], [8.203, 8.586, 16.74], [7.016, -0.224, 18.631], [10.397, 10.034, 12.074], [6.064, 8.321, 16.16], [9.25, 0.126, 16.233], [7.143, 8.992, 16.063], [2.402, 4.464, 16.852], [8.271, 1.75, 16.786], [4.216, 3.397, 16.392], [0.502, 8.931, 13.566], [9.94, 7.333, 13.578], [5.033, 5.16, 16.565], [3.002, 5.277, 18.772], [3.575, 1.432, 16.649], [7.461, 6.697, 14.603], [10.334, 1.812, 15.28], [2.247, 8.265, 13.025], [9.45, 5.03, 20.585], [9.308, 4.872, 14.167], [1.255, 3.746, 17.052]]}, "run_times": ["melt and quench of 2 cells with the learned potential PET-MAD, 64 runs (168 atoms): 2,251 to 5,944 s each on 4 vCPUs (AMD EPYC, Intel Xeon).", "r²SCAN relaxation, 119 runs (168 atoms): 182 to 920 s each on 16 vCPUs (AMD EPYC, Intel Xeon).", "HSE06 single point, 4 runs (168 atoms): 528 to 928 s each on 16 vCPUs (AMD EPYC, Intel Xeon)."]}